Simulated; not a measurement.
{"subject": "A step of wet etching: the Si–H bond of Si(GeH₃)F₂–H, attacked in water by HF₂⁻, with 3 further water molecules", "context": "The cluster is a free molecule that stands for one site of SiGe, with no lattice to hold it. The etchant is met in buffered and dilute HF. Clusters and etchants are crossed systematically, so this needn't be a workable etch, and one step's rate isn't a film's etch rate.", "cluster_smiles": "F[Si:1](F)([GeH3])[H:2]", "etchant_smiles": "[F-:3].F", "numbered_atoms": "1 is the centre, 2 leaves it, and 3 or an atom like it attacks. Protons on N, O, S and halogens are free to move, so the names are of the starting forms.", "total_charge": -1, "method": {"search": "A learned potential (OrbMol-v2), with a correction for the solvent that we fitted to DFT, searched at random for the complexes, intermediates and saddles, with protons passing directly or by way of the other molecules. It kept only paths on which the named etchant breaks the named bond, though a water may bind the centre too, and which leave the cluster's other bonds whole. So an attack by another of the molecules, on another bond or on a capping group may be faster. Most of that search ran on a quicker network that we taught to copy the potential, which then refined the lowest. All structures are closed shells, so no path by way of radicals, or of the solid's own electrons and holes, was searched.", "structures_and_vibrations": "B3LYP-D4 in PySCF, in a C-PCM continuum of water with SMD's radii (but at least 2 Å for metals), then converged the lowest candidates, followed each saddle downhill to both its ends by relaxations in short steps, and gave the vibrations, by differences of its forces. Its basis is def2-SVP on H to F, and def2-TZVP on heavier atoms without the main groups' f functions, with diffuse functions on N, chalcogens and halogens. Every structure, vibration and energy here is from DFT or beyond. ", "energies": "Final energies are single points by PySCF, in the def2-TZVPD basis with density fitting, in SMD's continuum of water at 25 °C, with SMD18's radii for Br and I and at least 2 Å for each metal. Elements past Kr have def2's scalar-relativistic core potentials, and there is no other relativity, no spin–orbit coupling and no counterpoise correction. The second continuum is C-PCM, with 1.2 times the van der Waals radii (1.32 Å for H, and at least 2.4 Å for metals) and no surface tensions. The values in a vacuum are on the same structures. There most ions with two or more negative charges don't bind their last electrons, which only the basis holds in. CCSD(T) is a composite estimate of its basis limit in a vacuum, with ωB97M-V's solvation energy added: Hartree–Fock in quadruple zeta, MP2's correlation extrapolated from triple and quadruple zeta (both by PySCF), and Psi4's DLPNO-CCSD(T) less its local MP2 in triple zeta, with its normal cut-offs, but for a tight one on pairs and looser ones on triples. The bases are jun-cc-pV(n+d)Z for H, B to F and Al to Cl, cc-pwCVnZ for the d block, and aug-cc-pwCVnZ less its highest diffuse shell for the heavier p block, with core potentials from Cu on. The d block's outer cores and the heavier p block's d shells are correlated, and other cores are frozen. On 14 small reactions of ours, the local approximation was 0.014 eV (0.6% of their mean size) from canonical CCSD(T) on average, and at most 0.04 eV (3%), and bound every complex a little too weakly.", "charges_and_bond_orders": "Charges, Wiberg's bond orders (both in intrinsic atomic orbitals) and frontier levels are ωB97M-V's in SMD. Atoms are numbered by their lines in that point's own structure, and angles are in degrees.", "free_energies": "A free energy adds to each method's energy the zero-point and thermal terms of a rigid rotor and harmonic oscillator, with Grimme's free-rotor entropy for soft modes, at 1 mol/L. Each state is the lowest arrangement that was found for it, with no symmetry number or entropy of conformers, so values are for one bond. Changes of conformer and of hydrogen bonds, the moves of protons away from an intermediate's centre or within the reactants' and products' complexes, and a metal's uptake of water are all taken to be fast.", "barriers_and_rates": "The barrier is the largest rise in free energy along the path, from the separate reactants, their complex, or any intermediate that is reached before that rise's top. B3LYP-D4, with estimated thermal terms, judges which minima off the path are so reached. But where such a minimum seemed deep enough to raise the barrier, and its way in lay within about 30 kJ/mol of that top, ωB97M-V at 25 °C settles it for all methods. Every method's barrier is along the path that is lowest by ωB97M-V, which needn't be its own lowest. Rates are Eyring's, with no tunnelling or recrossing. The continuum is that of pure water at 25 °C at every temperature, which is a rough stand-in for a hot or concentrated bath, and its own entropy is counted in the energy. Bringing molecules together costs a gas's entropy here, so a barrier from the separate reactants probably grows too fast with temperature, by roughly 15 kJ/mol in 100 K, and these rates give no reliable activation energy."}, "known_errors": "These calculations missed their check against measurements, in every method. On 31 measured rates of molecules in water, ωB97M-V's barriers are 13 kJ/mol (17%) off on average, which is over a hundredfold in rate. It orders 49 of 53 clearly different pairs of molecules' rates rightly, but its differences are about as far off as the measured ones are large. Against 19 etch rates of Si, Ge and their compounds, each taken as one site's barrier, it's 27 kJ/mol (30%) off, and orders only 16 of 21 clear pairs rightly, so it doesn't predict selectivities. Its 22 activation energies are 30 kJ/mol (51%) too low on average. No molecule tested an oxidation, fluoride's attack on Si, or any bond of Si or Ge but Si–O, and nothing tested HfO₂, ZrO₂, a low-k film or any III–V compound but AlN. For Si–Si and Si–H bonds, ωB97M-V's barriers are 4 kJ/mol (5%) off on average against five etch rates of silicon, in baths with no oxidant. In our own tests, three new searches in place of the one, with an earlier and less thorough way of following them up, moved 102 barriers by 4 kJ/mol (6%) on average, 13 of them by over 10, and by at most 26. Converging and vibrating the structures again in a triple-zeta basis on every atom moved 21 smaller cases' barriers by 1.2 kJ/mol (1.4%) on average, and by at most 4. The forces leave out the grid's response. Adding it, on a finer grid, moved 34 structures' free energies by 0.3 kJ/mol on average (0.4% of a typical barrier), and by at most 3.", "separate_reactants": {"about": "The zero of every level is the cluster alone at 1 mol/L, and the etchant together with its waters at 1 mol/L, each in the continuum. The etchant's waters are arranged as in a further search, for forms with fewer hydrogen bonds, whose softer vibrations lower the free energy. ", "cluster": {"centre": "Si2", "centre's_charge": 1.38, "centre's_neighbours": [{"atoms": "Si2–H5", "group": "H, which leaves", "length_ang": 1.476, "bond_order": 0.88, "charge": -0.18}, {"atoms": "Si2–F1", "group": "F", "length_ang": 1.622, "bond_order": 0.63, "charge": -0.59, "hydrogen_bonds_accepted": 0, "angle_from_the_leaving_atom": 106}, {"atoms": "Si2–F3", "group": "F", "length_ang": 1.622, "bond_order": 0.63, "charge": -0.59, "hydrogen_bonds_accepted": 0, "angle_from_the_leaving_atom": 106}, {"atoms": "Si2–Ge4", "group": "GeH₃", "length_ang": 2.385, "bond_order": 0.95, "charge": 0.19, "angle_from_the_leaving_atom": 119}], "highest_filled_eV": -10.286, "lowest_empty_eV": 1.073}, "etchant_with_its_waters": {"molecules": "HF₂⁻ + 3 H₂O", "highest_filled_eV": -11.33, "imaginary_modes_counted_as_real_per_cm": ["52i"]}}, "mechanism": "associative: the centre takes a new group, and the bond breaks afterwards", "lowest_path_found": [{"point": "saddle 1", "what": "Between the two ends of its descents, Si2–F6 forms.", "unstable_mode_per_cm": "84i", "that_mode_mostly_changes": ["Si2–F6"], "free_energy_at_25_C_kJ_per_mol": {"ωB97M-V": 27.7, "PBE0-D3(BJ)": 34.4, "r²SCAN-D4": 27.4, "LC-ωPBE-D3(BJ)": 33.9, "ωB97M-V in C-PCM": 24.7}, "energy_without_thermal_terms_by_ωB97M-V_kJ_per_mol": -35.7, "centre": "Si2", "centre's_charge": 1.35, "centre's_neighbours": [{"atoms": "Si2–H5", "group": "H, which leaves", "length_ang": 1.468, "bond_order": 0.88, "charge": -0.19}, {"atoms": "Si2–F1", "group": "F", "length_ang": 1.653, "bond_order": 0.57, "charge": -0.62, "hydrogen_bonds_accepted": 0, "angle_from_the_leaving_atom": 101}, {"atoms": "Si2–F3", "group": "F", "length_ang": 1.632, "bond_order": 0.61, "charge": -0.59, "hydrogen_bonds_accepted": 0, "angle_from_the_leaving_atom": 110}, {"atoms": "Si2–Ge4", "group": "GeH₃", "length_ang": 2.376, "bond_order": 0.94, "charge": 0.18, "angle_from_the_leaving_atom": 126}, {"atoms": "Si2–F6", "group": "F", "length_ang": 2.358, "bond_order": 0.15, "charge": -0.6, "hydrogen_bonds_accepted": 2, "angle_from_the_leaving_atom": 77}]}, {"point": "intermediate 1", "what": "an adduct", "molecules": "GeSiH₄F₃⁻ + HF + 3 H₂O", "free_energy_at_25_C_kJ_per_mol": {"ωB97M-V": 7.2, "PBE0-D3(BJ)": 9.0, "r²SCAN-D4": 0.9, "LC-ωPBE-D3(BJ)": 14.2, "ωB97M-V in C-PCM": 3.5}, "energy_without_thermal_terms_by_ωB97M-V_kJ_per_mol": -72.6, "centre": "Si2", "centre's_charge": 1.4, "centre's_neighbours": [{"atoms": "Si2–H5", "group": "H, which leaves", "length_ang": 1.481, "bond_order": 0.86, "charge": -0.22}, {"atoms": "Si2–F1", "group": "F", "length_ang": 1.668, "bond_order": 0.56, "charge": -0.59, "hydrogen_bonds_accepted": 1, "angle_from_the_leaving_atom": 115}, {"atoms": "Si2–F3", "group": "F", "length_ang": 1.729, "bond_order": 0.47, "charge": -0.67, "hydrogen_bonds_accepted": 0, "angle_from_the_leaving_atom": 91}, {"atoms": "Si2–Ge4", "group": "GeH₃", "length_ang": 2.399, "bond_order": 0.9, "charge": 0.11, "angle_from_the_leaving_atom": 127}, {"atoms": "Si2–F6", "group": "F", "length_ang": 1.771, "bond_order": 0.43, "charge": -0.64, "hydrogen_bonds_accepted": 1, "angle_from_the_leaving_atom": 89}]}, {"point": "saddle 2", "what": "Between the two ends of its descents, Si2–F7 forms and H14 moves from F7 to O10.", "unstable_mode_per_cm": "204i", "that_mode_mostly_changes": ["F7–H14", "Si2–F7", "O10–H14"], "free_energy_at_25_C_kJ_per_mol": {"ωB97M-V": 30.7, "PBE0-D3(BJ)": 37.1, "r²SCAN-D4": 23.8, "LC-ωPBE-D3(BJ)": 39.8, "ωB97M-V in C-PCM": 29.6}, "energy_without_thermal_terms_by_ωB97M-V_kJ_per_mol": -44.4, "centre": "Si2", "centre's_charge": 1.43, "centre's_neighbours": [{"atoms": "Si2–H5", "group": "H, which leaves", "length_ang": 1.483, "bond_order": 0.82, "charge": -0.26}, {"atoms": "Si2–F1", "group": "F", "length_ang": 1.772, "bond_order": 0.43, "charge": -0.63, "hydrogen_bonds_accepted": 1, "angle_from_the_leaving_atom": 89}, {"atoms": "Si2–F3", "group": "F", "length_ang": 1.731, "bond_order": 0.47, "charge": -0.66, "hydrogen_bonds_accepted": 0, "angle_from_the_leaving_atom": 91}, {"atoms": "Si2–Ge4", "group": "GeH₃", "length_ang": 2.424, "bond_order": 0.83, "charge": 0.09, "angle_from_the_leaving_atom": 161}, {"atoms": "Si2–F6", "group": "F", "length_ang": 1.686, "bond_order": 0.52, "charge": -0.65, "hydrogen_bonds_accepted": 0, "angle_from_the_leaving_atom": 100}, {"atoms": "Si2–F7", "group": "F", "length_ang": 2.275, "bond_order": 0.18, "charge": -0.61, "hydrogen_bonds_accepted": 1, "angle_from_the_leaving_atom": 78}], "other_changing_bonds": [{"atoms": "F7–H14", "length_ang": 1.183, "bond_order": 0.37}, {"atoms": "O10–H14", "length_ang": 1.168, "bond_order": 0.46}]}, {"point": "intermediate 2", "what": "an adduct", "molecules": "GeSiH₄F₄²⁻ + H₃O⁺ + 2 H₂O", "free_energy_at_25_C_kJ_per_mol": {"ωB97M-V": 23.6, "PBE0-D3(BJ)": 31.0, "r²SCAN-D4": 15.9, "LC-ωPBE-D3(BJ)": 35.5, "ωB97M-V in C-PCM": 29.1}, "energy_without_thermal_terms_by_ωB97M-V_kJ_per_mol": -60.8, "centre": "Si2", "centre's_charge": 1.48, "centre's_neighbours": [{"atoms": "Si2–H5", "group": "H, which leaves", "length_ang": 1.5, "bond_order": 0.78, "charge": -0.3}, {"atoms": "Si2–F1", "group": "F", "length_ang": 1.736, "bond_order": 0.46, "charge": -0.67, "hydrogen_bonds_accepted": 0, "angle_from_the_leaving_atom": 92}, {"atoms": "Si2–F3", "group": "F", "length_ang": 1.73, "bond_order": 0.47, "charge": -0.67, "hydrogen_bonds_accepted": 0, "angle_from_the_leaving_atom": 93}, {"atoms": "Si2–Ge4", "group": "GeH₃", "length_ang": 2.471, "bond_order": 0.74, "charge": 0.02, "angle_from_the_leaving_atom": 177}, {"atoms": "Si2–F6", "group": "F", "length_ang": 1.831, "bond_order": 0.38, "charge": -0.61, "hydrogen_bonds_accepted": 1, "angle_from_the_leaving_atom": 88}, {"atoms": "Si2–F7", "group": "F", "length_ang": 1.785, "bond_order": 0.42, "charge": -0.63, "hydrogen_bonds_accepted": 1, "angle_from_the_leaving_atom": 90}]}, {"point": "saddle 3", "what": "Between the two ends of its descents, Si2–H5 breaks and H14 moves from O10 to H5.", "unstable_mode_per_cm": "817i", "that_mode_mostly_changes": ["O10–H14", "H5–H14"], "free_energy_at_25_C_kJ_per_mol": {"ωB97M-V": 35.9, "PBE0-D3(BJ)": 34.6, "r²SCAN-D4": 8.9, "LC-ωPBE-D3(BJ)": 47.1, "ωB97M-V in C-PCM": 32.4}, "energy_without_thermal_terms_by_ωB97M-V_kJ_per_mol": -36.7, "centre": "Si2", "centre's_charge": 1.62, "centre's_neighbours": [{"atoms": "Si2–H5", "group": "H, which leaves", "length_ang": 1.679, "bond_order": 0.39, "charge": -0.27}, {"atoms": "Si2–F1", "group": "F", "length_ang": 1.742, "bond_order": 0.45, "charge": -0.63, "hydrogen_bonds_accepted": 1, "angle_from_the_leaving_atom": 90}, {"atoms": "Si2–F3", "group": "F", "length_ang": 1.719, "bond_order": 0.48, "charge": -0.61, "hydrogen_bonds_accepted": 1, "angle_from_the_leaving_atom": 87}, {"atoms": "Si2–Ge4", "group": "GeH₃", "length_ang": 2.446, "bond_order": 0.79, "charge": 0.04, "angle_from_the_leaving_atom": 85}, {"atoms": "Si2–F6", "group": "F", "length_ang": 1.709, "bond_order": 0.49, "charge": -0.65, "hydrogen_bonds_accepted": 0, "angle_from_the_leaving_atom": 85}, {"atoms": "Si2–F7", "group": "F", "length_ang": 1.688, "bond_order": 0.52, "charge": -0.64, "hydrogen_bonds_accepted": 0, "angle_from_the_leaving_atom": 178}], "other_changing_bonds": [{"atoms": "H5–H14", "length_ang": 0.989, "bond_order": 0.39}, {"atoms": "O10–H14", "length_ang": 1.25, "bond_order": 0.41}]}, {"point": "the products' complex", "molecules": "GeSiH₃F₄⁻ + H₂ + 3 H₂O", "free_energy_at_25_C_kJ_per_mol": {"ωB97M-V": -107.1, "PBE0-D3(BJ)": -91.3, "r²SCAN-D4": -110.0, "LC-ωPBE-D3(BJ)": -93.9, "ωB97M-V in C-PCM": -111.9}, "energy_without_thermal_terms_by_ωB97M-V_kJ_per_mol": -155.3, "centre": "Si2", "centre's_charge": 1.72, "centre's_neighbours": [{"atoms": "Si2–H5", "group": "H₂, which leaves", "length_ang": 4.041, "bond_order": 0, "charge": 0.0}, {"atoms": "Si2–F1", "group": "F", "length_ang": 1.653, "bond_order": 0.58, "charge": -0.59, "hydrogen_bonds_accepted": 1}, {"atoms": "Si2–F3", "group": "F", "length_ang": 1.705, "bond_order": 0.5, "charge": -0.65, "hydrogen_bonds_accepted": 0}, {"atoms": "Si2–Ge4", "group": "GeH₃", "length_ang": 2.393, "bond_order": 0.88, "charge": 0.11}, {"atoms": "Si2–F6", "group": "F", "length_ang": 1.642, "bond_order": 0.6, "charge": -0.6, "hydrogen_bonds_accepted": 0}, {"atoms": "Si2–F7", "group": "F", "length_ang": 1.733, "bond_order": 0.47, "charge": -0.63, "hydrogen_bonds_accepted": 1}], "imaginary_modes_counted_as_real_per_cm": ["14i"]}], "barrier": {"at_25_C_kJ_per_mol": {"ωB97M-V": 35.9, "PBE0-D3(BJ)": 37.1, "r²SCAN-D4": 27.4, "LC-ωPBE-D3(BJ)": 47.1, "ωB97M-V in C-PCM": 32.4}, "range_over_the_methods_kJ_per_mol": 19.7, "that_range_as_percent_of_ωB97M-V's_barrier": 55, "by_ωB97M-V_it_runs": "from the separate reactants to saddle 3", "its_parts_by_ωB97M-V_kJ_per_mol": {"energy_in_a_vacuum": -52.8, "the_continuum": 16.1, "zero_point_energy": 7.9, "thermal_enthalpy": -7.6, "minus_T_times_entropy": 72.3}, "the_same_rise_by_the_structures'_B3LYP-D4_kJ_per_mol": 59.2}, "rates": [{"celsius": 25, "barrier_by_ωB97M-V_kJ_per_mol": 35.9, "log10_of_the_rate_per_second_with_1_mol_per_L_of_etchant": {"ωB97M-V": 6.5, "PBE0-D3(BJ)": 6.3, "r²SCAN-D4": 8.0, "LC-ωPBE-D3(BJ)": 4.5, "ωB97M-V in C-PCM": 7.1}, "log10_of_the_dilute_rate_constant_from_the_separate_reactants_by_ωB97M-V_L_per_mol_s": 6.5}, {"celsius": 80, "barrier_by_ωB97M-V_kJ_per_mol": 48.3, "log10_of_the_rate_per_second_with_1_mol_per_L_of_etchant": {"ωB97M-V": 5.7, "PBE0-D3(BJ)": 5.5, "r²SCAN-D4": 7.2, "LC-ωPBE-D3(BJ)": 4.1, "ωB97M-V in C-PCM": 6.3}}], "no_reactants'_complex": "By ωB97M-V at 25 °C, the lowest that was found lies above both the separate reactants and a saddle or held point that leads on from it, so it's left out, and the path starts from the separate reactants.", "net_reaction": {"about": "That bond's reaction with the neutral reagent, between separate molecules in the continuum with no explicit water, each at 1 mol/L but for water, which is pure. Against eight measured equilibria, ωB97M-V's net reactions are 28 kJ/mol (109%) too favourable for the four in which HF replaces a borate's OH, and 6 (47%) off on average for the rest. Against the NBS tables (Wagman et al., J. Phys. Chem. Ref. Data 11, Suppl. 2, 1982), ωB97M-V in SMD hydrates a lone HF 14 kJ/mol (43%) too weakly, and a water 4 kJ/mol (16%) too strongly, which by itself makes the side with HF too high.", "smiles": "F + F[SiH](F)[GeH3] >> F[Si](F)(F)[GeH3] + [H][H]", "free_energy_at_25_C_kJ_per_mol": {"ωB97M-V": -121.8, "PBE0-D3(BJ)": -112.4, "r²SCAN-D4": -128.9, "LC-ωPBE-D3(BJ)": -115.3, "CCSD(T)": -121.1, "ωB97M-V in C-PCM": -124.8}, "energy_without_thermal_terms_by_ωB97M-V_kJ_per_mol": -118.0}, "other_saddles_or_held_points": {"about": "These are the structures' own B3LYP-D4 energies, with no thermal terms, above the separate reactants. None is on the paths above.", "list": [{"between": ["intermediate 1", "an adduct"], "is_a_saddle": true, "energy_kJ_per_mol": -23.5, "changing_bonds_ang": ["Si–O 2.27"]}, {"between": ["the products' complex", "intermediate 1"], "is_a_saddle": true, "energy_kJ_per_mol": 14.1, "changing_bonds_ang": ["Si–H 1.84", "H–H 0.98", "F–H 1.19"]}, {"between": ["the products' complex", "an adduct"], "is_a_saddle": true, "energy_kJ_per_mol": 15.6, "changing_bonds_ang": ["Si–H 1.81", "H–H 0.92", "F–H 1.27", "F–H 1.61"]}]}, "starts_in_the_search": 8769, "series": ["Si–H, with F or GeH₃ on the centre, in which what changes is the number of GeH₃ groups on the centre", "Si(GeH₃)–H, with H or F on the centre, in which what changes is the number of F groups on the centre", "Si(GeH₃)F₂–H with each etchant"], "structures_ang": {"the separate cluster": ["F -2.198 0.396 0.421", "Si -0.675 0.909 0.205", "F -0.264 1.556 1.635", "Ge 0.748 -0.937 -0.296", "H -0.744 2.029 -0.755", "H 2.191 -0.422 -0.421", "H 0.292 -1.558 -1.626", "H 0.650 -1.973 0.837"], "saddle 1": ["F 1.619 -0.197 2.649", "Si 0.292 -0.299 1.668", "F -0.598 -1.298 2.604", "Ge 1.105 -1.364 -0.293", "H -0.233 1.069 1.749", "F -1.675 -0.410 0.372", "F -2.051 1.369 -1.050", "O -2.582 -2.880 -0.157", "O 0.257 2.735 -1.485", "O 2.238 1.726 0.164", "H 0.454 -2.756 -0.446", "H 2.634 -1.563 -0.224", "H 0.774 -0.538 -1.548", "H -1.885 0.556 -0.405", "H -1.784 -3.371 -0.404", "H -2.253 -1.972 0.031", "H -0.580 2.237 -1.357", "H 0.504 2.572 -2.408", "H 1.525 2.096 -0.409", "H 2.236 2.289 0.951"], "intermediate 1": ["F 1.474 -0.067 1.421", "Si 0.488 -1.388 1.670", "F 1.859 -2.430 1.521", "Ge -0.508 -2.442 -0.241", "H 0.306 -1.768 3.090", "F -0.882 -0.275 1.823", "F -0.441 3.424 0.308", "O -1.672 1.404 -0.117", "O 1.761 1.891 -0.594", "O -0.138 0.743 -2.257", "H -1.900 -1.900 -0.637", "H 0.401 -2.298 -1.489", "H -0.667 -3.966 -0.014", "H 1.751 1.215 0.110", "H -1.223 1.059 -0.934", "H -1.430 0.768 0.596", "H 1.136 2.570 -0.271", "H -1.001 2.566 0.146", "H 0.041 -0.204 -2.364", "H 0.645 1.099 -1.768"], "saddle 2": ["F 2.049 0.999 0.099", "Si 1.011 1.833 -1.071", "F -0.067 2.465 -2.269", "Ge -0.907 1.462 0.364", "H 2.058 1.621 -2.100", "F 1.468 3.354 -0.503", "F 0.468 -0.226 -1.872", "O 1.805 -1.278 1.478", "O -2.348 -2.103 0.268", "O 0.213 -2.088 -0.461", "H -2.119 0.778 -0.339", "H -1.511 2.794 0.907", "H -0.674 0.605 1.641", "H 0.328 -1.163 -1.164", "H 1.920 -0.391 1.062", "H 1.336 -1.108 2.309", "H -2.576 -1.156 0.275", "H -2.491 -2.397 1.182", "H 0.776 -1.876 0.346", "H -0.740 -2.124 -0.152"], "intermediate 2": ["F 1.628 -2.711 -0.867", "Si 1.694 -0.991 -1.095", "F 3.364 -0.931 -0.643", "Ge 1.032 -0.718 1.271", "H 2.019 -1.147 -2.550", "F -0.080 -1.008 -1.544", "F 1.681 0.782 -1.299", "O -1.792 0.695 -0.869", "O -2.689 -0.029 1.437", "O -0.106 2.579 -0.576", "H 0.776 0.728 1.816", "H -0.289 -1.457 1.699", "H 2.049 -1.288 2.318", "H 0.654 1.983 -0.795", "H -2.184 0.412 0.032", "H -1.133 -0.029 -1.150", "H -1.971 -0.597 1.776", "H -3.468 -0.608 1.388", "H 0.013 2.810 0.359", "H -1.199 1.527 -0.708"], "saddle 3": ["F 0.867 -0.754 -0.623", "Si 0.205 0.679 -1.359", "F -1.126 -0.279 -1.874", "Ge 1.961 2.004 -0.288", "H -0.679 0.980 0.037", "F -0.579 2.061 -1.988", "F 1.046 0.393 -2.794", "O -2.572 -2.002 -0.363", "O 0.828 -1.502 1.977", "O -1.571 -0.430 1.530", "H 2.146 1.641 1.220", "H 1.727 3.547 -0.259", "H 3.401 1.864 -0.877", "H -1.092 0.359 0.686", "H -2.191 -2.894 -0.378", "H -2.054 -1.490 -1.023", "H 1.411 -0.951 2.522", "H 1.024 -1.242 1.050", "H -2.013 -1.111 0.939", "H -0.739 -0.872 1.868"], "the products' complex": ["F 1.431 -1.277 -1.088", "Si 0.245 -0.497 -1.937", "F -0.494 -1.999 -2.260", "Ge -1.801 0.310 -0.996", "H -0.964 -3.176 0.837", "F 0.634 -0.328 -3.523", "F 1.054 0.999 -1.603", "O 2.054 -1.142 1.725", "O 0.071 0.690 2.424", "O 0.936 2.583 0.630", "H -1.833 1.836 -0.768", "H -2.999 -0.055 -1.902", "H -2.066 -0.364 0.371", "H 0.320 1.412 1.795", "H -0.344 -2.913 1.192", "H 0.975 2.059 -0.197", "H 1.348 -0.516 2.010", "H -0.759 0.334 2.068", "H 0.278 3.273 0.455", "H 1.914 -1.228 0.767"]}, "run_times": ["search by a learned potential (OrbMol-v2) plus a model of solvation, 2 runs (12 to 20 atoms): 333 to 1,419 s each on 16 vCPUs (AMD EPYC).", "convergence of saddles, with the descents to their ends, by B3LYP-D4 in C-PCM water, in PySCF, 6 runs (20 atoms): 400 to 1,203 s each on 8 vCPUs (AMD EPYC, Intel Xeon).", "relaxation of the lowest candidates by B3LYP-D4 in C-PCM water, in PySCF, 4 runs (20 atoms): 221 to 377 s each on 8 vCPUs (AMD EPYC, Intel Xeon).", "vibrations by B3LYP-D4 in C-PCM water, in PySCF, 7 runs (20 atoms): 355 to 562 s each on 16 vCPUs (AMD EPYC, Intel Xeon).", "def2-TZVPD single points in PySCF, in four functionals in SMD water, and in ωB97M-V also in C-PCM and a vacuum, 14 runs (2 to 20 atoms): 5 to 752 s each on 4 vCPUs (AMD EPYC, Intel Xeon).", "search by a learned potential (OrbMol-v2) plus a model of solvation, 4 runs (2 to 8 atoms): 11 to 22 s each on 4 vCPUs (AMD EPYC).", "relaxation of the lowest candidates by B3LYP-D4 in C-PCM water, in PySCF, 5 runs (2 to 12 atoms): 12 to 105 s each on 4 vCPUs (AMD EPYC).", "vibrations by B3LYP-D4 in C-PCM water, in PySCF, 5 runs (2 to 12 atoms): 4 to 189 s each on 4 vCPUs (AMD EPYC)."]}